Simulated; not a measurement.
{"material": "amorphous Si₀.₉Al₀.₁O₁.₉₅ on GaN", "family": "amorphous insulators on GaN and silicon carbide", "design": {"channel": "GaN", "host": "Si", "guest": "Al", "share": 0.1, "nitrogen": 0}, "what": "one periodic stack of amorphous Si₀.₉Al₀.₁O₁.₉₅ and GaN(0001), with two interfaces", "formula": "Al4Ga120H18N120O89Si37", "method": "Quenched from the melt with the learned potential PET-MAD, and partly relaxed in r²SCAN with the channel's inner planes held. The barriers use this stack's line-up, HSE06 edges for the channel, and dielectric-dependent PBE0 edges for the vibrating glass. The channel is two mirrored halves, whose backs are capped with hydrogen and face each other across a gap.", "check_against_measurements": {"summary": "Barriers for holes were compared with 18 photoemission values from three groups, mostly of simple oxides on GaN. A change of insulator within one group's values was 0.63 eV off, against 1.03 eV for predicting no change, but among the metal oxides alone it was hardly better than predicting no change. Barriers for electrons failed the same check (1.6 eV off, no better than no change), and oxynitrides, the interface's own dipole and the other properties are unchecked.", "properties": {"barrier for holes": {"bar": "missed, with an error in a change of 0.63 eV, where 0.5 was allowed and predicting no change gives 1.03", "least_change_taken_as_resolved": "0.65 eV"}}, "failed": {"barrier for electrons": "an error in a change of 1.63 eV, against a bar of 0.50 and 1.60 for predicting no change"}}, "caveats": ["The hybrid's gaps of these glasses can miss those of real films by about 2 eV either way. Silica's is 9.9 eV against a measured 8.9 (Afanas'ev and Stesmans, 2000), and MgO's barriers on GaN are 2.3 eV for holes and 0.1 for electrons, against a measured 1.2 and 2.8 (Supardan and colleagues, 2019)."], "caution": "Some of these results are doubtful; see the notes after them.", "against_photoemission": "This very pair wasn't compared. In the check's SiO₂ on GaN, the barrier for holes is within 0.1 eV of the median of 2 series of measurements (whose values span 1.2 eV). This design may miss by another amount.", "quench_ps": 13.8, "barriers_ev": {"electrons": 3.3, "holes": 2.866}, "r2scan_gap_at_one_k_point_ev": 1.997, "largest_force_left_ev_angstrom": 0.091, "structure_from_learned_potential": {"lattice_angstrom": [[9.567, 5.524, 0.0], [-9.567, 5.524, 0.0], [0.0, 0.0, 47.782]], "sites_fractional": [["Ga", 0.0058, 0.5159, 0.5866], ["Ga", 0.1539, 0.8221, 0.5886], ["Ga", 0.0046, 0.9964, 0.5859], ["Ga", 0.1741, 0.3391, 0.5894], ["Ga", 0.3425, 0.67, 0.5868], ["Ga", 0.3355, 0.1721, 0.5846], ["Ga", 0.504, 0.5049, 0.5828], ["Ga", 0.6766, 0.8372, 0.5864], ["Ga", 0.5061, 0.0035, 0.5883], ["Ga", 0.6683, 0.3364, 0.5876], ["Ga", 0.8228, 0.6595, 0.5912], ["Ga", 0.8379, 0.1683, 0.5864], ["N", 0.1781, 0.6714, 0.5724], ["N", 0.3316, 0.9964, 0.577], ["N", 0.1679, 0.1713, 0.5732], ["N", 0.3338, 0.5017, 0.5726], ["N", 0.5091, 0.841, 0.5744], ["N", 0.5031, 0.3336, 0.5724], ["N", 0.6691, 0.6696, 0.5721], ["N", 0.843, 0.0054, 0.5727], ["N", 0.6681, 0.1678, 0.5741], ["N", 0.8343, 0.4996, 0.574], ["N", 0.9909, 0.8217, 0.5735], ["N", 0.0064, 0.3425, 0.5766], ["Ga", 0.1683, 0.6673, 0.5324], ["Ga", 0.3327, 0.9983, 0.5337], ["Ga", 0.166, 0.1677, 0.5327], ["Ga", 0.3323, 0.4999, 0.5325], ["Ga", 0.5016, 0.8343, 0.5332], ["Ga", 0.501, 0.3333, 0.532], ["Ga", 0.6686, 0.6678, 0.5323], ["Ga", 0.8348, 0.0005, 0.5325], ["Ga", 0.6667, 0.1669, 0.5331], ["Ga", 0.8334, 0.5007, 0.5334], ["Ga", 0.9978, 0.8305, 0.5332], ["Ga", 0.0018, 0.3352, 0.534], ["N", 0.0, 0.5, 0.5194], ["N", 0.1667, 0.8333, 0.5194], ["N", 0.0, 0.0, 0.5194], ["N", 0.1667, 0.3333, 0.5194], ["N", 0.3333, 0.6667, 0.5194], ["N", 0.3333, 0.1667, 0.5194], ["N", 0.5, 0.5, 0.5194], ["N", 0.6667, 0.8333, 0.5194], ["N", 0.5, 0.0, 0.5194], ["N", 0.6667, 0.3333, 0.5194], ["N", 0.8333, 0.6667, 0.5194], ["N", 0.8333, 0.1667, 0.5194], ["Ga", 0.0, 0.5, 0.4785], ["Ga", 0.1667, 0.8333, 0.4785], ["Ga", 0.0, 0.0, 0.4785], ["Ga", 0.1667, 0.3333, 0.4785], ["Ga", 0.3333, 0.6667, 0.4785], ["Ga", 0.3333, 0.1667, 0.4785], ["Ga", 0.5, 0.5, 0.4785], ["Ga", 0.6667, 0.8333, 0.4785], ["Ga", 0.5, 0.0, 0.4785], ["Ga", 0.6667, 0.3333, 0.4785], ["Ga", 0.8333, 0.6667, 0.4785], ["Ga", 0.8333, 0.1667, 0.4785], ["N", 0.1667, 0.6667, 0.4651], ["N", 0.3333, 1.0, 0.4651], ["N", 0.1667, 0.1667, 0.4651], ["N", 0.3333, 0.5, 0.4651], ["N", 0.5, 0.8333, 0.4651], ["N", 0.5, 0.3333, 0.4651], ["N", 0.6667, 0.6667, 0.4651], ["N", 0.8333, 1.0, 0.4651], ["N", 0.6667, 0.1667, 0.4651], ["N", 0.8333, 0.5, 0.4651], ["N", 0.0, 0.8333, 0.4651], ["N", 1.0, 0.3333, 0.4651], ["Ga", 0.1667, 0.6667, 0.4241], ["Ga", 0.3333, 1.0, 0.4241], ["Ga", 0.1667, 0.1667, 0.4241], ["Ga", 0.3333, 0.5, 0.4241], ["Ga", 0.5, 0.8333, 0.4241], ["Ga", 0.5, 0.3333, 0.4241], ["Ga", 0.6667, 0.6667, 0.4241], ["Ga", 0.8333, 1.0, 0.4241], ["Ga", 0.6667, 0.1667, 0.4241], ["Ga", 0.8333, 0.5, 0.4241], ["Ga", 0.0, 0.8333, 0.4241], ["Ga", 1.0, 0.3333, 0.4241], ["N", 0.0, 0.5, 0.4107], ["N", 0.1667, 0.8333, 0.4107], ["N", 0.0, 0.0, 0.4107], ["N", 0.1667, 0.3333, 0.4107], ["N", 0.3333, 0.6667, 0.4107], ["N", 0.3333, 0.1667, 0.4107], ["N", 0.5, 0.5, 0.4107], ["N", 0.6667, 0.8333, 0.4107], ["N", 0.5, 0.0, 0.4107], ["N", 0.6667, 0.3333, 0.4107], ["N", 0.8333, 0.6667, 0.4107], ["N", 0.8333, 0.1667, 0.4107], ["Ga", 0.0, 0.5, 0.3698], ["Ga", 0.1667, 0.8333, 0.3698], ["Ga", 0.0, 0.0, 0.3698], ["Ga", 0.1667, 0.3333, 0.3698], ["Ga", 0.3333, 0.6667, 0.3698], ["Ga", 0.3333, 0.1667, 0.3698], ["Ga", 0.5, 0.5, 0.3698], ["Ga", 0.6667, 0.8333, 0.3698], ["Ga", 0.5, 0.0, 0.3698], ["Ga", 0.6667, 0.3333, 0.3698], ["Ga", 0.8333, 0.6667, 0.3698], ["Ga", 0.8333, 0.1667, 0.3698], ["N", 0.1667, 0.6667, 0.3564], ["N", 0.3333, 1.0, 0.3564], ["N", 0.1667, 0.1667, 0.3564], ["N", 0.3333, 0.5, 0.3564], ["N", 0.5, 0.8333, 0.3564], ["N", 0.5, 0.3333, 0.3564], ["N", 0.6667, 0.6667, 0.3564], ["N", 0.8333, 1.0, 0.3564], ["N", 0.6667, 0.1667, 0.3564], ["N", 0.8333, 0.5, 0.3564], ["N", 0.0, 0.8333, 0.3564], ["N", 1.0, 0.3333, 0.3564], ["H", 0.3333, 1.0, 0.335], ["H", 0.1667, 0.1667, 0.335], ["H", 0.3333, 0.5, 0.335], ["H", 0.5, 0.8333, 0.335], ["H", 0.6667, 0.6667, 0.335], ["H", 0.6667, 0.1667, 0.335], ["H", 0.8333, 0.5, 0.335], ["H", 0.0, 0.8333, 0.335], ["H", 1.0, 0.3333, 0.335], ["Ga", 0.9929, 0.4944, 0.0006], ["Ga", 0.1694, 0.8327, 0.0014], ["Ga", 0.9918, 0.9947, 0.0027], ["Ga", 0.1738, 0.33, 0.0008], ["Ga", 0.3293, 0.6616, 0.9987], ["Ga", 0.3218, 0.1532, 0.9997], ["Ga", 0.4998, 0.5008, 0.9986], ["Ga", 0.6796, 0.8436, 0.9996], ["Ga", 0.5169, 0.9953, 0.0018], ["Ga", 0.6599, 0.3344, 0.999], ["Ga", 0.8325, 0.6694, 0.9986], ["Ga", 0.8215, 0.1579, 0.0001], ["N", 0.1618, 0.6609, 0.0129], ["N", 0.3435, 0.9946, 0.0126], ["N", 0.1618, 0.1594, 0.0148], ["N", 0.3343, 0.5014, 0.0133], ["N", 0.4967, 0.8209, 0.0135], ["N", 0.4881, 0.3258, 0.0125], ["N", 0.6673, 0.6688, 0.0136], ["N", 0.8356, 0.008, 0.0167], ["N", 0.6665, 0.174, 0.0139], ["N", 0.8307, 0.4973, 0.0135], ["N", 0.0032, 0.8308, 0.0135], ["N", 0.9983, 0.3277, 0.0105], ["Ga", 0.1665, 0.6657, 0.0542], ["Ga", 0.3353, 0.9999, 0.0542], ["Ga", 0.1663, 0.1658, 0.0549], ["Ga", 0.3349, 0.5012, 0.054], ["Ga", 0.4996, 0.8307, 0.0542], ["Ga", 0.4983, 0.3327, 0.0535], ["Ga", 0.6669, 0.6671, 0.0538], ["Ga", 0.8331, 0.0007, 0.0559], ["Ga", 0.6671, 0.1687, 0.0546], ["Ga", 0.8326, 0.4998, 0.054], ["Ga", 0.9995, 0.832, 0.0544], ["Ga", 0.9996, 0.3318, 0.0536], ["N", 0.0, 0.5, 0.0677], ["N", 0.1667, 0.8333, 0.0677], ["N", 0.0, 0.0, 0.0677], ["N", 0.1667, 0.3333, 0.0677], ["N", 0.3333, 0.6667, 0.0677], ["N", 0.3333, 0.1667, 0.0677], ["N", 0.5, 0.5, 0.0677], ["N", 0.6667, 0.8333, 0.0677], ["N", 0.5, 0.0, 0.0677], ["N", 0.6667, 0.3333, 0.0677], ["N", 0.8333, 0.6667, 0.0677], ["N", 0.8333, 0.1667, 0.0677], ["Ga", 0.0, 0.5, 0.1087], ["Ga", 0.1667, 0.8333, 0.1087], ["Ga", 0.0, 0.0, 0.1087], ["Ga", 0.1667, 0.3333, 0.1087], ["Ga", 0.3333, 0.6667, 0.1087], ["Ga", 0.3333, 0.1667, 0.1087], ["Ga", 0.5, 0.5, 0.1087], ["Ga", 0.6667, 0.8333, 0.1087], ["Ga", 0.5, 0.0, 0.1087], ["Ga", 0.6667, 0.3333, 0.1087], ["Ga", 0.8333, 0.6667, 0.1087], ["Ga", 0.8333, 0.1667, 0.1087], ["N", 0.1667, 0.6667, 0.1221], ["N", 0.3333, 1.0, 0.1221], ["N", 0.1667, 0.1667, 0.1221], ["N", 0.3333, 0.5, 0.1221], ["N", 0.5, 0.8333, 0.1221], ["N", 0.5, 0.3333, 0.1221], ["N", 0.6667, 0.6667, 0.1221], ["N", 0.8333, 1.0, 0.1221], ["N", 0.6667, 0.1667, 0.1221], ["N", 0.8333, 0.5, 0.1221], ["N", 0.0, 0.8333, 0.1221], ["N", 1.0, 0.3333, 0.1221], ["Ga", 0.1667, 0.6667, 0.1631], ["Ga", 0.3333, 1.0, 0.1631], ["Ga", 0.1667, 0.1667, 0.1631], ["Ga", 0.3333, 0.5, 0.1631], ["Ga", 0.5, 0.8333, 0.1631], ["Ga", 0.5, 0.3333, 0.1631], ["Ga", 0.6667, 0.6667, 0.1631], ["Ga", 0.8333, 1.0, 0.1631], ["Ga", 0.6667, 0.1667, 0.1631], ["Ga", 0.8333, 0.5, 0.1631], ["Ga", 0.0, 0.8333, 0.1631], ["Ga", 1.0, 0.3333, 0.1631], ["N", 0.0, 0.5, 0.1765], ["N", 0.1667, 0.8333, 0.1765], ["N", 0.0, 0.0, 0.1765], ["N", 0.1667, 0.3333, 0.1765], ["N", 0.3333, 0.6667, 0.1765], ["N", 0.3333, 0.1667, 0.1765], ["N", 0.5, 0.5, 0.1765], ["N", 0.6667, 0.8333, 0.1765], ["N", 0.5, 0.0, 0.1765], ["N", 0.6667, 0.3333, 0.1765], ["N", 0.8333, 0.6667, 0.1765], ["N", 0.8333, 0.1667, 0.1765], ["Ga", 0.0, 0.5, 0.2174], ["Ga", 0.1667, 0.8333, 0.2174], ["Ga", 0.0, 0.0, 0.2174], ["Ga", 0.1667, 0.3333, 0.2174], ["Ga", 0.3333, 0.6667, 0.2174], ["Ga", 0.3333, 0.1667, 0.2174], ["Ga", 0.5, 0.5, 0.2174], ["Ga", 0.6667, 0.8333, 0.2174], ["Ga", 0.5, 0.0, 0.2174], ["Ga", 0.6667, 0.3333, 0.2174], ["Ga", 0.8333, 0.6667, 0.2174], ["Ga", 0.8333, 0.1667, 0.2174], ["N", 0.1667, 0.6667, 0.2308], ["N", 0.3333, 1.0, 0.2308], ["N", 0.1667, 0.1667, 0.2308], ["N", 0.3333, 0.5, 0.2308], ["N", 0.5, 0.8333, 0.2308], ["N", 0.5, 0.3333, 0.2308], ["N", 0.6667, 0.6667, 0.2308], ["N", 0.8333, 1.0, 0.2308], ["N", 0.6667, 0.1667, 0.2308], ["N", 0.8333, 0.5, 0.2308], ["N", 0.0, 0.8333, 0.2308], ["N", 1.0, 0.3333, 0.2308], ["H", 0.3333, 1.0, 0.2522], ["H", 0.1667, 0.1667, 0.2522], ["H", 0.3333, 0.5, 0.2522], ["H", 0.5, 0.8333, 0.2522], ["H", 0.6667, 0.6667, 0.2522], ["H", 0.6667, 0.1667, 0.2522], ["H", 0.8333, 0.5, 0.2522], ["H", 0.0, 0.8333, 0.2522], ["H", 1.0, 0.3333, 0.2522], ["O", 0.5112, 0.2065, 0.8337], ["O", 0.5544, 0.1936, 0.7818], ["O", 0.8409, 0.8696, 0.9744], ["Si", 0.0981, 0.2673, 0.716], ["Si", 0.1599, 0.6524, 0.9459], ["Si", 0.9297, 0.384, 0.739], ["Si", 0.1818, 0.3101, 0.8272], ["O", 0.1488, 0.7889, 0.9586], ["O", 0.7028, 0.702, 0.7589], ["O", 0.9007, 0.4454, 0.7103], ["Si", 0.3709, 0.7965, 0.7462], ["Si", 0.5493, 0.2425, 0.866], ["O", 0.4497, 0.0726, 0.6837], ["Al", 0.4332, 0.5843, 0.8229], ["O", 0.1599, 0.5824, 0.6568], ["O", 0.7363, 0.8424, 0.6215], ["O", 0.06, 0.9708, 0.8216], ["Si", 0.4152, 0.9704, 0.6572], ["Si", 0.7861, 0.6185, 0.7518], ["O", 0.5583, 0.2282, 0.728], ["O", 0.3352, 0.4226, 0.8389], ["O", 0.6647, 0.926, 0.8782], ["O", 0.5669, 0.7536, 0.8385], ["O", 0.0738, 0.1877, 0.8486], ["O", 0.006, 0.8952, 0.9325], ["Si", 0.0265, 0.0219, 0.8506], ["O", 0.9179, 0.4125, 0.9054], ["O", 0.6525, 0.4113, 0.8677], ["O", 0.6761, 0.5123, 0.9169], ["O", 0.4636, 0.5681, 0.7313], ["O", 0.9037, 0.9128, 0.665], ["O", 0.1339, 0.6546, 0.9125], ["Si", 0.8563, 0.5489, 0.6952], ["O", 0.7291, 0.2119, 0.6664], ["Al", 0.447, 0.8347, 0.8369], ["Si", 0.7078, 0.0802, 0.6476], ["O", 0.1249, 0.0159, 0.8751], ["O", 0.8264, 0.6204, 0.9621], ["O", 0.2609, 0.9847, 0.9164], ["O", 0.6915, 0.951, 0.666], ["O", 0.0753, 0.6234, 0.807], ["O", 0.3937, 0.6061, 0.677], ["Si", 0.074, 0.6518, 0.7734], ["Si", 0.9535, 0.3584, 0.934], ["O", 0.6793, 0.4562, 0.7605], ["Si", 0.3615, 0.3612, 0.6379], ["O", 0.2491, 0.3355, 0.966], ["O", 0.1979, 0.2242, 0.8009], ["O", 0.2962, 0.6651, 0.96], ["Si", 0.5606, 0.9879, 0.8868], ["Si", 0.1391, 0.5587, 0.8289], ["Al", 0.7053, 0.0441, 0.9401], ["O", 0.1796, 0.2072, 0.7342], ["O", 0.0807, 0.9767, 0.6189], ["O", 0.0175, 0.1635, 0.69], ["O", 0.2163, 0.3497, 0.6278], ["O", 0.6596, 0.9949, 0.9754], ["O", 0.476, 0.5682, 0.7894], ["O", 0.4531, 0.9523, 0.7331], ["O", 0.3048, 0.0486, 0.801], ["Si", 0.7418, 0.8396, 0.655], ["Si", 0.1492, 0.0485, 0.7363], ["O", 0.5593, 0.9944, 0.9202], ["O", 0.2164, 0.1982, 0.9167], ["Si", 0.6739, 0.5019, 0.9507], ["O", 0.2101, 0.421, 0.7069], ["O", 0.0594, 0.6782, 0.6175], ["O", 0.5503, 0.5278, 0.962], ["Si", 0.1607, 0.9321, 0.9433], ["O", 0.4851, 0.966, 0.8132], ["Si", 0.9067, 0.9511, 0.9453], ["O", 0.9791, 0.273, 0.7341], ["Si", 0.0292, 0.598, 0.6474], ["Si", 0.1488, 0.2462, 0.941], ["Si", 0.5346, 0.6529, 0.7606], ["O", 0.7646, 0.5923, 0.6258], ["O", 0.4206, 0.8843, 0.8696], ["O", 0.8611, 0.9159, 0.8541], ["O", 0.4906, 0.4891, 0.6206], ["O", 0.6472, 0.3491, 0.9612], ["O", 0.3138, 0.6592, 0.8275], ["Si", 0.7472, 0.3493, 0.6501], ["Si", 0.3287, 0.6705, 0.6555], ["O", 0.0473, 0.5133, 0.7569], ["O", 0.9798, 0.6542, 0.6741], ["O", 0.6901, 0.6743, 0.8749], ["O", 0.7891, 0.2986, 0.7568], ["O", 0.0813, 0.3326, 0.9266], ["O", 0.4522, 0.3914, 0.6656], ["Si", 0.2102, 0.0501, 0.6392], ["O", 0.6193, 0.151, 0.8766], ["O", 0.0828, 0.5588, 0.8603], ["O", 0.1089, 0.4048, 0.8195], ["O", 0.2336, 0.7727, 0.7647], ["O", 0.3087, 0.68, 0.7218], ["O", 0.2186, 0.0401, 0.9687], ["O", 0.9001, 0.6188, 0.8834], ["O", 0.3814, 0.6884, 0.6239], ["Si", 0.6421, 0.295, 0.757], ["O", 0.4041, 0.1976, 0.8827], ["O", 0.1011, 0.9968, 0.7678], ["O", 0.822, 0.1367, 0.6237], ["O", 0.9083, 0.4389, 0.6388], ["O", 0.813, 0.6258, 0.7181], ["O", 0.7245, 0.4503, 0.6733], ["O", 0.4907, 0.7758, 0.7623], ["Si", 0.3507, 0.5687, 0.7095], ["O", 0.7961, 0.9638, 0.9266], ["Si", 0.4659, 0.0992, 0.8079], ["Si", 0.1694, 0.0644, 0.7976], ["Si", 0.7299, 0.5561, 0.8857], ["O", 0.3329, 0.2009, 0.6252], ["O", 0.0208, 0.4984, 0.9572], ["Si", 0.0087, 0.5632, 0.8894], ["Si", 0.4383, 0.0751, 0.7178], ["O", 0.0247, 0.9531, 0.7146], ["O", 0.3757, 0.8221, 0.6691], ["O", 0.0175, 0.1105, 0.9572], ["O", 0.9413, 0.6763, 0.7666], ["O", 0.5428, 0.0194, 0.633], ["O", 0.6363, 0.3035, 0.6253], ["O", 0.1758, 0.0751, 0.6702], ["Al", 0.6226, 0.5354, 0.6501], ["Si", 0.2536, 0.1023, 0.8966], ["O", 0.2857, 0.9563, 0.6388], ["Si", 0.6989, 0.817, 0.8626], ["Si", 0.0227, 0.0215, 0.6846], ["O", 0.8273, 0.2248, 0.9488], ["O", 0.2868, 0.0458, 0.7272], ["O", 0.6606, 0.6876, 0.668]]}, "structure_after_r2scan": {"lattice_angstrom": [[9.567, 5.524, 0.0], [-9.567, 5.524, 0.0], [0.0, 0.0, 47.782]], "sites_fractional": [["Ga", 0.0027, 0.5135, 0.5865], ["Ga", 0.1522, 0.818, 0.5885], ["Ga", 0.0004, 0.9968, 0.5856], ["Ga", 0.1706, 0.3375, 0.5891], ["Ga", 0.34, 0.6683, 0.5871], ["Ga", 0.3326, 0.1705, 0.5851], ["Ga", 0.5019, 0.5035, 0.5827], ["Ga", 0.6745, 0.8361, 0.5868], ["Ga", 0.502, 0.0021, 0.5881], ["Ga", 0.6651, 0.3349, 0.5876], ["Ga", 0.8207, 0.6583, 0.5916], ["Ga", 0.8326, 0.1661, 0.5867], ["N", 0.1755, 0.6689, 0.5725], ["N", 0.3282, 0.9953, 0.577], ["N", 0.1664, 0.1704, 0.5731], ["N", 0.3316, 0.5009, 0.5727], ["N", 0.5064, 0.8394, 0.5748], ["N", 0.5, 0.3319, 0.5725], ["N", 0.6673, 0.6689, 0.5723], ["N", 0.8392, 0.0047, 0.5727], ["N", 0.6644, 0.1668, 0.574], ["N", 0.8316, 0.4985, 0.5741], ["N", 0.9914, 0.8229, 0.5742], ["N", 0.0023, 0.3398, 0.5767], ["Ga", 0.1683, 0.6672, 0.5324], ["Ga", 0.3323, 0.9984, 0.5337], ["Ga", 0.1661, 0.1677, 0.5327], ["Ga", 0.3321, 0.4999, 0.5325], ["Ga", 0.5014, 0.8342, 0.5334], ["Ga", 0.5006, 0.3331, 0.5321], ["Ga", 0.6685, 0.6679, 0.5325], ["Ga", 0.8342, 0.0005, 0.5326], ["Ga", 0.6662, 0.1669, 0.5331], ["Ga", 0.8327, 0.5005, 0.5334], ["Ga", 0.9978, 0.8306, 0.5335], ["Ga", 0.001, 0.3346, 0.534], ["N", 0.0, 0.5, 0.5194], ["N", 0.1667, 0.8333, 0.5194], ["N", 0.0, 0.0, 0.5194], ["N", 0.1667, 0.3333, 0.5194], ["N", 0.3333, 0.6667, 0.5194], ["N", 0.3333, 0.1667, 0.5194], ["N", 0.5, 0.5, 0.5194], ["N", 0.6667, 0.8333, 0.5194], ["N", 0.5, 0.0, 0.5194], ["N", 0.6667, 0.3333, 0.5194], ["N", 0.8333, 0.6667, 0.5194], ["N", 0.8333, 0.1667, 0.5194], ["Ga", 0.0, 0.5, 0.4785], ["Ga", 0.1667, 0.8333, 0.4785], ["Ga", 0.0, 0.0, 0.4785], ["Ga", 0.1667, 0.3333, 0.4785], ["Ga", 0.3333, 0.6667, 0.4785], ["Ga", 0.3333, 0.1667, 0.4785], ["Ga", 0.5, 0.5, 0.4785], ["Ga", 0.6667, 0.8333, 0.4785], ["Ga", 0.5, 0.0, 0.4785], ["Ga", 0.6667, 0.3333, 0.4785], ["Ga", 0.8333, 0.6667, 0.4785], ["Ga", 0.8333, 0.1667, 0.4785], ["N", 0.1667, 0.6667, 0.4651], ["N", 0.3333, 1.0, 0.4651], ["N", 0.1667, 0.1667, 0.4651], ["N", 0.3333, 0.5, 0.4651], ["N", 0.5, 0.8333, 0.4651], ["N", 0.5, 0.3333, 0.4651], ["N", 0.6667, 0.6667, 0.4651], ["N", 0.8333, 1.0, 0.4651], ["N", 0.6667, 0.1667, 0.4651], ["N", 0.8333, 0.5, 0.4651], ["N", 0.0, 0.8333, 0.4651], ["N", 1.0, 0.3333, 0.4651], ["Ga", 0.1667, 0.6667, 0.4241], ["Ga", 0.3333, 1.0, 0.4241], ["Ga", 0.1667, 0.1667, 0.4241], ["Ga", 0.3333, 0.5, 0.4241], ["Ga", 0.5, 0.8333, 0.4241], ["Ga", 0.5, 0.3333, 0.4241], ["Ga", 0.6667, 0.6667, 0.4241], ["Ga", 0.8333, 1.0, 0.4241], ["Ga", 0.6667, 0.1667, 0.4241], ["Ga", 0.8333, 0.5, 0.4241], ["Ga", 0.0, 0.8333, 0.4241], ["Ga", 1.0, 0.3333, 0.4241], ["N", 0.0, 0.5, 0.4107], ["N", 0.1667, 0.8333, 0.4107], ["N", 0.0, 0.0, 0.4107], ["N", 0.1667, 0.3333, 0.4107], ["N", 0.3333, 0.6667, 0.4107], ["N", 0.3333, 0.1667, 0.4107], ["N", 0.5, 0.5, 0.4107], ["N", 0.6667, 0.8333, 0.4107], ["N", 0.5, 0.0, 0.4107], ["N", 0.6667, 0.3333, 0.4107], ["N", 0.8333, 0.6667, 0.4107], ["N", 0.8333, 0.1667, 0.4107], ["Ga", 0.0, 0.5, 0.3698], ["Ga", 0.1667, 0.8333, 0.3698], ["Ga", 0.0, 0.0, 0.3698], ["Ga", 0.1667, 0.3333, 0.3698], ["Ga", 0.3333, 0.6667, 0.3698], ["Ga", 0.3333, 0.1667, 0.3698], ["Ga", 0.5, 0.5, 0.3698], ["Ga", 0.6667, 0.8333, 0.3698], ["Ga", 0.5, 0.0, 0.3698], ["Ga", 0.6667, 0.3333, 0.3698], ["Ga", 0.8333, 0.6667, 0.3698], ["Ga", 0.8333, 0.1667, 0.3698], ["N", 0.1667, 0.6667, 0.3564], ["N", 0.3333, 1.0, 0.3564], ["N", 0.1667, 0.1667, 0.3564], ["N", 0.3333, 0.5, 0.3564], ["N", 0.5, 0.8333, 0.3564], ["N", 0.5, 0.3333, 0.3564], ["N", 0.6667, 0.6667, 0.3564], ["N", 0.8333, 1.0, 0.3564], ["N", 0.6667, 0.1667, 0.3564], ["N", 0.8333, 0.5, 0.3564], ["N", 0.0, 0.8333, 0.3564], ["N", 1.0, 0.3333, 0.3564], ["H", 0.3333, 1.0, 0.335], ["H", 0.1667, 0.1667, 0.335], ["H", 0.3333, 0.5, 0.335], ["H", 0.5, 0.8333, 0.335], ["H", 0.6667, 0.6667, 0.335], ["H", 0.6667, 0.1667, 0.335], ["H", 0.8333, 0.5, 0.335], ["H", 0.0, 0.8333, 0.335], ["H", 1.0, 0.3333, 0.335], ["Ga", 0.9922, 0.4971, 0.0003], ["Ga", 0.168, 0.8353, 0.0011], ["Ga", 0.9897, 0.9967, 0.0028], ["Ga", 0.1717, 0.3329, 0.0002], ["Ga", 0.3274, 0.6645, 0.9981], ["Ga", 0.3213, 0.1568, 0.9995], ["Ga", 0.4983, 0.5044, 0.9993], ["Ga", 0.6794, 0.8473, 0.9994], ["Ga", 0.516, 0.9985, 0.0014], ["Ga", 0.6587, 0.3378, 0.9988], ["Ga", 0.8315, 0.6712, 0.9989], ["Ga", 0.8198, 0.16, 0.0003], ["N", 0.1606, 0.6639, 0.0127], ["N", 0.3418, 0.997, 0.0121], ["N", 0.1605, 0.1625, 0.0144], ["N", 0.3322, 0.5043, 0.0133], ["N", 0.4959, 0.8237, 0.0131], ["N", 0.4872, 0.3286, 0.0126], ["N", 0.6678, 0.6728, 0.0138], ["N", 0.8341, 0.0103, 0.017], ["N", 0.6651, 0.177, 0.014], ["N", 0.8302, 0.4997, 0.0134], ["N", 0.0026, 0.8337, 0.0135], ["N", 0.9968, 0.3305, 0.0104], ["Ga", 0.1663, 0.6661, 0.0541], ["Ga", 0.3352, 0.0002, 0.054], ["Ga", 0.1661, 0.1664, 0.0547], ["Ga", 0.3344, 0.5016, 0.0539], ["Ga", 0.4995, 0.8308, 0.054], ["Ga", 0.4982, 0.3328, 0.0535], ["Ga", 0.667, 0.6678, 0.0539], ["Ga", 0.8329, 0.0008, 0.0561], ["Ga", 0.6669, 0.169, 0.0546], ["Ga", 0.8325, 0.4999, 0.054], ["Ga", 0.9995, 0.8323, 0.0544], ["Ga", 0.9994, 0.3323, 0.0535], ["N", 0.0, 0.5, 0.0677], ["N", 0.1667, 0.8333, 0.0677], ["N", 0.0, 0.0, 0.0677], ["N", 0.1667, 0.3333, 0.0677], ["N", 0.3333, 0.6667, 0.0677], ["N", 0.3333, 0.1667, 0.0677], ["N", 0.5, 0.5, 0.0677], ["N", 0.6667, 0.8333, 0.0677], ["N", 0.5, 0.0, 0.0677], ["N", 0.6667, 0.3333, 0.0677], ["N", 0.8333, 0.6667, 0.0677], ["N", 0.8333, 0.1667, 0.0677], ["Ga", 0.0, 0.5, 0.1087], ["Ga", 0.1667, 0.8333, 0.1087], ["Ga", 0.0, 0.0, 0.1087], ["Ga", 0.1667, 0.3333, 0.1087], ["Ga", 0.3333, 0.6667, 0.1087], ["Ga", 0.3333, 0.1667, 0.1087], ["Ga", 0.5, 0.5, 0.1087], ["Ga", 0.6667, 0.8333, 0.1087], ["Ga", 0.5, 0.0, 0.1087], ["Ga", 0.6667, 0.3333, 0.1087], ["Ga", 0.8333, 0.6667, 0.1087], ["Ga", 0.8333, 0.1667, 0.1087], ["N", 0.1667, 0.6667, 0.1221], ["N", 0.3333, 1.0, 0.1221], ["N", 0.1667, 0.1667, 0.1221], ["N", 0.3333, 0.5, 0.1221], ["N", 0.5, 0.8333, 0.1221], ["N", 0.5, 0.3333, 0.1221], ["N", 0.6667, 0.6667, 0.1221], ["N", 0.8333, 1.0, 0.1221], ["N", 0.6667, 0.1667, 0.1221], ["N", 0.8333, 0.5, 0.1221], ["N", 0.0, 0.8333, 0.1221], ["N", 1.0, 0.3333, 0.1221], ["Ga", 0.1667, 0.6667, 0.1631], ["Ga", 0.3333, 1.0, 0.1631], ["Ga", 0.1667, 0.1667, 0.1631], ["Ga", 0.3333, 0.5, 0.1631], ["Ga", 0.5, 0.8333, 0.1631], ["Ga", 0.5, 0.3333, 0.1631], ["Ga", 0.6667, 0.6667, 0.1631], ["Ga", 0.8333, 1.0, 0.1631], ["Ga", 0.6667, 0.1667, 0.1631], ["Ga", 0.8333, 0.5, 0.1631], ["Ga", 0.0, 0.8333, 0.1631], ["Ga", 1.0, 0.3333, 0.1631], ["N", 0.0, 0.5, 0.1765], ["N", 0.1667, 0.8333, 0.1765], ["N", 0.0, 0.0, 0.1765], ["N", 0.1667, 0.3333, 0.1765], ["N", 0.3333, 0.6667, 0.1765], ["N", 0.3333, 0.1667, 0.1765], ["N", 0.5, 0.5, 0.1765], ["N", 0.6667, 0.8333, 0.1765], ["N", 0.5, 0.0, 0.1765], ["N", 0.6667, 0.3333, 0.1765], ["N", 0.8333, 0.6667, 0.1765], ["N", 0.8333, 0.1667, 0.1765], ["Ga", 0.0, 0.5, 0.2174], ["Ga", 0.1667, 0.8333, 0.2174], ["Ga", 0.0, 0.0, 0.2174], ["Ga", 0.1667, 0.3333, 0.2174], ["Ga", 0.3333, 0.6667, 0.2174], ["Ga", 0.3333, 0.1667, 0.2174], ["Ga", 0.5, 0.5, 0.2174], ["Ga", 0.6667, 0.8333, 0.2174], ["Ga", 0.5, 0.0, 0.2174], ["Ga", 0.6667, 0.3333, 0.2174], ["Ga", 0.8333, 0.6667, 0.2174], ["Ga", 0.8333, 0.1667, 0.2174], ["N", 0.1667, 0.6667, 0.2308], ["N", 0.3333, 1.0, 0.2308], ["N", 0.1667, 0.1667, 0.2308], ["N", 0.3333, 0.5, 0.2308], ["N", 0.5, 0.8333, 0.2308], ["N", 0.5, 0.3333, 0.2308], ["N", 0.6667, 0.6667, 0.2308], ["N", 0.8333, 1.0, 0.2308], ["N", 0.6667, 0.1667, 0.2308], ["N", 0.8333, 0.5, 0.2308], ["N", 0.0, 0.8333, 0.2308], ["N", 1.0, 0.3333, 0.2308], ["H", 0.3333, 1.0, 0.2522], ["H", 0.1667, 0.1667, 0.2522], ["H", 0.3333, 0.5, 0.2522], ["H", 0.5, 0.8333, 0.2522], ["H", 0.6667, 0.6667, 0.2522], ["H", 0.6667, 0.1667, 0.2522], ["H", 0.8333, 0.5, 0.2522], ["H", 0.0, 0.8333, 0.2522], ["H", 1.0, 0.3333, 0.2522], ["O", 0.5396, 0.2375, 0.8318], ["O", 0.512, 0.1938, 0.7786], ["O", 0.8437, 0.8815, 0.9741], ["Si", 0.0735, 0.2686, 0.7174], ["Si", 0.155, 0.6628, 0.9455], ["Si", 0.9073, 0.3877, 0.741], ["Si", 0.1655, 0.3275, 0.828], ["O", 0.1499, 0.8028, 0.9581], ["O", 0.6807, 0.7071, 0.7576], ["O", 0.8765, 0.4466, 0.7122], ["Si", 0.3468, 0.8005, 0.7449], ["Si", 0.5435, 0.261, 0.865], ["O", 0.4291, 0.0739, 0.6818], ["Al", 0.4167, 0.602, 0.8241], ["O", 0.1456, 0.5766, 0.6573], ["O", 0.7346, 0.844, 0.622], ["O", 0.0364, 0.9877, 0.8215], ["Si", 0.3923, 0.9671, 0.6561], ["Si", 0.763, 0.6228, 0.7503], ["O", 0.5582, 0.2323, 0.7253], ["O", 0.3175, 0.4409, 0.8401], ["O", 0.6487, 0.9419, 0.8795], ["O", 0.5495, 0.7688, 0.8402], ["O", 0.0569, 0.2054, 0.8494], ["O", 0.0051, 0.9065, 0.9322], ["Si", 0.008, 0.0389, 0.8511], ["O", 0.9084, 0.4273, 0.9051], ["O", 0.6402, 0.4296, 0.8683], ["O", 0.667, 0.5254, 0.9175], ["O", 0.4354, 0.5664, 0.7329], ["O", 0.886, 0.907, 0.6685], ["O", 0.1256, 0.6671, 0.9124], ["Si", 0.8385, 0.5498, 0.6953], ["O", 0.7096, 0.2051, 0.667], ["Al", 0.4319, 0.8531, 0.8378], ["Si", 0.6875, 0.0747, 0.6475], ["O", 0.1062, 0.0295, 0.8753], ["O", 0.8222, 0.628, 0.9621], ["O", 0.257, 0.0018, 0.9145], ["O", 0.6723, 0.9447, 0.6654], ["O", 0.0578, 0.639, 0.8067], ["O", 0.3791, 0.6076, 0.6783], ["Si", 0.0529, 0.66, 0.7729], ["Si", 0.9463, 0.3701, 0.933], ["O", 0.6538, 0.4597, 0.7582], ["Si", 0.3515, 0.3589, 0.638], ["O", 0.241, 0.3493, 0.9648], ["O", 0.1835, 0.2415, 0.8019], ["O", 0.2903, 0.6728, 0.9596], ["Si", 0.5453, 0.0043, 0.8883], ["Si", 0.1239, 0.5764, 0.8286], ["Al", 0.7009, 0.0526, 0.9396], ["O", 0.154, 0.2139, 0.7372], ["O", 0.055, 0.9889, 0.6211], ["O", 0.9976, 0.1601, 0.6918], ["O", 0.208, 0.3498, 0.6276], ["O", 0.6613, 0.0021, 0.9752], ["O", 0.461, 0.5859, 0.7906], ["O", 0.4274, 0.9534, 0.7307], ["O", 0.2942, 0.0743, 0.8106], ["Si", 0.7294, 0.8373, 0.6555], ["Si", 0.1447, 0.0637, 0.738], ["O", 0.5487, 0.0065, 0.9218], ["O", 0.2171, 0.218, 0.9153], ["Si", 0.6686, 0.5096, 0.951], ["O", 0.1862, 0.4199, 0.7069], ["O", 0.0493, 0.6711, 0.6176], ["O", 0.5447, 0.5337, 0.9628], ["Si", 0.1616, 0.9468, 0.9423], ["O", 0.4726, 0.9821, 0.8134], ["Si", 0.9047, 0.9619, 0.9446], ["O", 0.9532, 0.275, 0.7348], ["Si", 0.0151, 0.5924, 0.6478], ["Si", 0.1437, 0.2612, 0.9394], ["Si", 0.5131, 0.6605, 0.7607], ["O", 0.7561, 0.5897, 0.6259], ["O", 0.4063, 0.904, 0.8705], ["O", 0.8432, 0.9339, 0.8551], ["O", 0.4822, 0.4843, 0.6204], ["O", 0.6447, 0.3573, 0.9612], ["O", 0.2983, 0.678, 0.8277], ["Si", 0.7324, 0.3446, 0.6507], ["Si", 0.3141, 0.6681, 0.6559], ["O", 0.0284, 0.5183, 0.758], ["O", 0.9655, 0.6506, 0.6743], ["O", 0.6777, 0.6913, 0.8763], ["O", 0.7693, 0.3075, 0.7601], ["O", 0.0749, 0.3464, 0.9248], ["O", 0.4404, 0.3904, 0.6658], ["Si", 0.1895, 0.0502, 0.6397], ["O", 0.6053, 0.1685, 0.879], ["O", 0.0684, 0.5767, 0.8601], ["O", 0.0933, 0.4222, 0.8195], ["O", 0.2111, 0.781, 0.7634], ["O", 0.2815, 0.6789, 0.7215], ["O", 0.2217, 0.0556, 0.9675], ["O", 0.8892, 0.6362, 0.8843], ["O", 0.3698, 0.685, 0.6246], ["Si", 0.6204, 0.2989, 0.7559], ["O", 0.3859, 0.2063, 0.8772], ["O", 0.1147, 0.0117, 0.7699], ["O", 0.8016, 0.1324, 0.6237], ["O", 0.8944, 0.4325, 0.6402], ["O", 0.7939, 0.6319, 0.7167], ["O", 0.7092, 0.4475, 0.6733], ["O", 0.469, 0.7834, 0.7609], ["Si", 0.3259, 0.5677, 0.7102], ["O", 0.7887, 0.9681, 0.9264], ["Si", 0.4569, 0.1179, 0.8085], ["Si", 0.161, 0.0835, 0.8002], ["Si", 0.7188, 0.5734, 0.8864], ["O", 0.3203, 0.1974, 0.6258], ["O", 0.016, 0.508, 0.9568], ["Si", 0.9972, 0.5791, 0.8895], ["Si", 0.4263, 0.0843, 0.7159], ["O", 0.0195, 0.9595, 0.7171], ["O", 0.3544, 0.8203, 0.6685], ["O", 0.014, 0.1235, 0.955], ["O", 0.9174, 0.6792, 0.7656], ["O", 0.523, 0.0153, 0.6327], ["O", 0.6261, 0.301, 0.6251], ["O", 0.1595, 0.0749, 0.6712], ["Al", 0.6119, 0.533, 0.6498], ["Si", 0.2438, 0.1163, 0.8946], ["O", 0.2598, 0.9503, 0.638], ["Si", 0.6826, 0.8326, 0.8639], ["Si", 0.0084, 0.021, 0.6868], ["O", 0.8222, 0.2341, 0.9474], ["O", 0.2871, 0.0796, 0.7265], ["O", 0.6441, 0.6833, 0.6674]]}, "definitions": "The barrier for holes is the channel's valence edge less the insulator's, and that for electrons is the insulator's conduction edge less the channel's. By our own rule, the glass's valence edge passes over one filled level for every 20 anions, which in oxides usually puts it 0.2 to 0.7 eV under the highest, and with nitrogen can put it further. Its conduction edge passes over up to as many empty levels that are spread over fewer than ten atoms.", "notes_on_the_results": {"known_limit": "Against 12 measured cases on GaN and SiC, ten of this method's conduction edges were within about 0.8 eV, as often high as low. MgO's was about 3 eV too low, and that of an oxide of Al and Ti 1.5 eV too high. So a change in the barrier for electrons between insulators was no better than predicting none. "}, "run_times": ["r²SCAN and HSE06 on the channel's crystal (4 atoms): 11 s on 16 vCPUs (Intel Xeon).", "melt, quench and vibrations of the glass with PET-MAD, 6 runs (118 atoms): 2,426 to 2,746 s each on 4 vCPUs (AMD EPYC).", "r²SCAN relaxation of the glass in the DFT code, 6 runs (118 atoms): 82 to 181 s each on 16 vCPUs (AMD EPYC, Intel Xeon).", "levels of the glass in the DFT code, once with HSE06 and twice with dielectric-dependent PBE0, 6 runs (118 atoms): 219 to 574 s each on 16 vCPUs (AMD EPYC, Intel Xeon).", "melt and quench of the insulator on the channel with PET-MAD, 10 runs (298 atoms): 605 to 1,744 s each on 16 vCPUs (AMD EPYC, Intel Xeon).", "r²SCAN relaxation of the stack in the DFT code, 10 runs (388 atoms): 229 to 1,072 s each on 16 vCPUs (AMD EPYC, Intel Xeon)."]}